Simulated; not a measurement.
{"property": "formation energy and charge levels of a defect in a 2D semiconductor or insulator", "host": "monolayer PdSe₂ (pentagonal)", "formula": "PdSe2", "defect": "an adatom of Sn", "symbol": "Sn_ad", "series": ["Adatoms on monolayer PdSe₂, with what is put in changing", "Monolayers with Sn as an adatom, with the host changing"], "method": "Plane-wave PAW DFT in our DFT code, on a free-standing monolayer that repeats only in its plane, with no symmetry and no vibrations. r²SCAN+rVV10 made 128 rough relaxations in a cell of 48 sites at one k-point, from different sites, remade bonds, random moves and net spins, and from the lowest neutral shapes among 120 relaxations in a learned potential. The search had no starts from the learned potential PET-MAD. In 3,051 other cases its starts gave a neutral form over 0.1 eV (4% of a typical gap) below the other first starts' in 1.0%, and such a form of another defect in 2.4%. That test covered only neutral states. r²SCAN+rVV10 relaxed the lowest few at each charge in the main cell of 72 sites at Γ, and HSE06, which has no dispersion here, relaxed the lowest few of those, and each charge's shape at the next. r²SCAN+rVV10 also tried HSE06's lowest. rev-vdW-DF2 relaxed only r²SCAN+rVV10's lowest, or failing that HSE06's. Each of these three functionals has its own lattice, which is held. Forces were brought under 0.025 eV/Å. The charges from −2 to +2 were tried. The screened hybrid is a single point on HSE06's structure. It is r²SCAN with a share of exact exchange that follows the sheet's calculated screening, from 7% at short range to 100% at long range. Spin–orbit coupling is only in the values that name it, which are single points with any moment along the normal. Each listed charge's lowest state in the main cell was tested by our DFT code's search for lower electronic states. A charged cell is corrected to a lone defect by our own form of the dielectric-slab correction (after Komsa and others, Phys. Rev. X 4, 031044), with r²SCAN+rVV10's static polarisabilities and the far atoms' potentials.", "lab_check_and_known_error": "This kind missed its lab check for levels, sites and ionisation energies, and passed it for the type of doping. The levels were measured by tunnelling in Mo and W dichalcogenides on substrates, while these sheets are free, and are themselves uncertain by 0.1 to 0.35 eV. With spin–orbit shifts added, HSE06's one-electron levels missed 21 measured depths by 0.30 eV on average (14% of the gap, against a mark of 10%), mostly by being shallower, and ordered 87% of clearly different pairs rightly. Its charge transition levels missed 12 by 0.29 eV (15%), the screened hybrid's by 0.27 (14%), and both ordered only 55% rightly. HSE06 had the measured type of doping in 24 of 26 cases, and the site, shape or spin in 10 of 14, some of them measured on thicker crystals, and two hosts' ionisation energies missed by 3% on average. Before doubtful measurements were set aside those were 25 of 29, 10 of 15 and, for three hosts, 6%. No formation energy was checked against a measurement. In r²SCAN+rVV10, and mostly in Mo and W dichalcogenides, a cell about twice as large moved formation energies and levels by 0.02 eV on average (under 1% of the mean energy or gap), though a shallow carrier's can move by 0.2. In that functional VASP repeated 49 formation energies to 0.02 eV on average (0.7% of their mean size), and 99 levels to under 0.01 eV (0.3% of the gap). In 59 cases from across this kind, a search with three times the starts found an HSE06 state that was over 0.1 eV lower (4% of a typical gap) at 10 of 195 charges, by up to 0.85 eV, though at none in a Mo or W dichalcogenide.", "definitions": "A defect counts as named while its guests stay near their sites and no other atom leaves its own by most of a bond. Other defects of the same atoms, such as swaps, weren't searched in full. Charge transition levels are thermodynamic, between the lowest shapes and spins found at each charge, and include the weakly screened energy of charging a sheet in vacuum. Of the band gaps, only the screened hybrid's and G₀W₀'s have that energy too, so a level just beyond another method's edge (a negative depth) can be inside a free sheet's gap. The screened hybrid's depths can be a few tenths of an eV too large, as its gap is mostly wider than G₀W₀'s and lacks spin–orbit coupling. A substrate or a dielectric would narrow the gap, and make donors and acceptors shallower. A carrier spreads over the cell if its mean weight on the outer half of the atoms is over 60% of that on all. A charge that is only such a carrier isn't counted, and a method that doesn't hold a charge has no value for its levels. A defect that is positive at mid-gap acts as a donor, and one that is negative as an acceptor, while a neutral one may still be a deep trap. There two charges are given where a level lies within 0.1 eV, and a neutral defect's spread carrier counts as given up. The screening length is 2π times the in-plane polarisability. One-electron levels are Kohn–Sham eigenvalues above that method's valence band, aligned by the far atoms with no charge correction. They're among the ten bands on either side of the last filled one, less those that spread over the cell. Without spin or spin–orbit coupling each holds two electrons. HSE06's solid reservoirs have r²SCAN+rVV10's cells, which are scaled to its own minimum unless they hold layers, chains or molecules. In a limit that is rich in one of the host's elements, the monolayer sets the other's, and no further compound is considered. A method in which the monolayer is unstable against its elements has no such limits. Heights count from the bent sheet, and nearest atoms are in Å from the defect's middle, with z along the normal. Moments are Hirshfeld's. A small v is a vacancy.", "notes": ["HSE06 suits metals poorly, so its formation energies that rest on metallic Pd are less sure, though the levels don't rest on that. In HSE06, r²SCAN+rVV10 and rev-vdW-DF2 that metal has a cohesion of about 3.0, 4.4 and 4.0 eV an atom.", "Sn_ad(-1) bends or strains the whole cell, so its energy depends on the cell's size.", "In HSE06 the level to the charge -2 lies well inside the conduction band, and isn't listed.", "In HSE06 the charge +1 is stable over less than 0.15 eV, which is within the method's error.", "In HSE06 the charge -1 is stable over less than 0.15 eV, which is within the method's error."], "host_values": {"lattice_constants_Å": {"HSE06": [5.681, 5.846], "r²SCAN+rVV10": [5.642, 5.846], "rev-vdW-DF2": [5.678, 5.882]}, "bonds_in_HSE06_Å": {"Se–Se": [2.37], "Pd–Se": [2.43, 2.44]}, "band_gap_eV": {"HSE06": 2.21, "screened hybrid": 2.8, "r²SCAN+rVV10": 1.61, "rev-vdW-DF2": 1.39, "r²SCAN+rVV10 with spin–orbit coupling": 1.6, "G₀W₀ from r²SCAN, on HSE06's structure": 2.54}, "valence_band_from_the_vacuum_eV": {"HSE06": -5.97, "screened hybrid": -6.3, "r²SCAN+rVV10": -5.61, "rev-vdW-DF2": -5.6, "r²SCAN+rVV10 with spin–orbit coupling": -5.61}, "static_screening_length_in_r²SCAN+rVV10_Å": 28.5, "formation_energy_eV_per_formula_unit": {"HSE06": -1.3, "r²SCAN+rVV10": -0.51, "rev-vdW-DF2": -0.38}}, "formation_energy_when_neutral_eV": {"from α-Sn": {"HSE06": 0.6, "r²SCAN+rVV10": 0.39, "rev-vdW-DF2": 0.25}}, "energy_released_as_the_free_neutral_atom_joins_the_sheet_eV": {"HSE06": 2.56, "r²SCAN+rVV10": 3.07, "rev-vdW-DF2": 3.04}, "charge_with_the_Fermi_level_at_mid_gap": {"HSE06": "0", "screened hybrid": "0", "r²SCAN+rVV10": "0", "rev-vdW-DF2": "0"}, "charges_stable_within_the_gap": {"HSE06": [1, 0, -1], "screened hybrid": [1, 0, -1]}, "charge_transition_levels": [{"transition": "(+2/+1)", "from_the_vacuum_eV": {"HSE06": -6.38, "screened hybrid": -6.45, "r²SCAN+rVV10": -6.38, "rev-vdW-DF2": -6.36, "r²SCAN+rVV10 with spin–orbit coupling": -6.38}, "above_the_valence_band_eV": {"HSE06": -0.4, "screened hybrid": -0.15, "r²SCAN+rVV10": -0.77, "rev-vdW-DF2": -0.77, "r²SCAN+rVV10 with spin–orbit coupling": -0.78}, "below_the_conduction_band_eV": {"HSE06": 2.61, "screened hybrid": 2.95, "r²SCAN+rVV10": 2.38, "rev-vdW-DF2": 2.16, "r²SCAN+rVV10 with spin–orbit coupling": 2.38}}, {"transition": "(+1/0)", "from_the_vacuum_eV": {"HSE06": -5.91, "screened hybrid": -5.9, "r²SCAN+rVV10": -5.82, "rev-vdW-DF2": -5.84, "r²SCAN+rVV10 with spin–orbit coupling": -5.82}, "above_the_valence_band_eV": {"HSE06": 0.07, "screened hybrid": 0.4, "r²SCAN+rVV10": -0.2, "rev-vdW-DF2": -0.24, "r²SCAN+rVV10 with spin–orbit coupling": -0.21}, "below_the_conduction_band_eV": {"HSE06": 2.14, "screened hybrid": 2.4, "r²SCAN+rVV10": 1.81, "rev-vdW-DF2": 1.63, "r²SCAN+rVV10 with spin–orbit coupling": 1.81}}, {"transition": "(0/-1)", "from_the_vacuum_eV": {"HSE06": -3.83, "screened hybrid": -3.92, "r²SCAN+rVV10": -3.9, "rev-vdW-DF2": -4.02, "r²SCAN+rVV10 with spin–orbit coupling": -3.9}, "above_the_valence_band_eV": {"HSE06": 2.14, "screened hybrid": 2.38, "r²SCAN+rVV10": 1.71, "rev-vdW-DF2": 1.57, "r²SCAN+rVV10 with spin–orbit coupling": 1.7}, "below_the_conduction_band_eV": {"HSE06": 0.07, "screened hybrid": 0.42, "r²SCAN+rVV10": -0.1, "rev-vdW-DF2": -0.18, "r²SCAN+rVV10 with spin–orbit coupling": -0.1}}], "agreement_of_the_methods": "HSE06, r²SCAN+rVV10 and rev-vdW-DF2 agree on the sign of the formation energy from the elements, and span 0.35 eV, or 58% of the largest. HSE06, screened hybrid, r²SCAN+rVV10 and rev-vdW-DF2 agree on its charge at mid-gap. From the vacuum, the 4 functionals' (+2/+1) levels span 0.09 eV, or 4% of HSE06's gap. From the vacuum, the 4 functionals' (+1/0) levels span 0.09 eV, or 4% of HSE06's gap. From the vacuum, the 4 functionals' (0/-1) levels span 0.19 eV, or 9% of HSE06's gap.", "states": [{"charge": 2, "method": "HSE06", "net_spin_μB": 0, "structure": "One Sn lies 1.17 Å beyond the sheet's outer plane of atoms, in a hollow, with 2 Pd at 2.76 and 2.87 Å and 3 Se at 2.86, 2.90 and 2.92 Å.", "Bader_charges_e": ["Sn +1.06"], "one_electron_levels_in_the_gap_eV": {"HSE06": ["1.24: empty, 35% on Sn, 34% on Se, 32% on Pd", "1.50: empty, 56% on Se, 37% on Pd, 7% on Sn", "1.63: empty, 61% on Se, 37% on Pd", "1.70: empty, 52% on Se, 37% on Pd, 11% on Sn", "1.92: empty, 68% on Se, 26% on Pd, 6% on Sn", "2.04: empty, 61% on Se, 32% on Pd, 7% on Sn"], "r²SCAN+rVV10 with spin–orbit coupling": ["0.79 (×2): empty", "0.98 (×2): empty", "1.06 (×2): empty", "1.18 (×2): empty", "1.30 (×2): empty", "1.44 (×2): empty"]}, "charge_correction_eV": 2.82, "nearest_atoms": ["Sn 0.00 0.00 1.85", "Pd 1.13 1.69 -0.01", "Se 0.51 -0.54 -0.91", "Pd -1.74 -1.23 -0.08", "Se -2.42 1.03 0.62", "Se 1.75 -1.95 0.58", "Se 3.40 1.03 0.73", "Se -1.10 2.44 -0.77"]}, {"charge": 1, "method": "HSE06", "net_spin_μB": 1, "structure": "One Sn lies 1.07 Å beyond the sheet's outer plane of atoms, with 2 Se at 2.71 and 2.73 Å and 2 Pd at 2.83 Å. Of the host's atoms, these have drawn apart: Se–Se from 2.37 to 3.03 Å. The sheet bends by 0.3 Å across the cell.", "largest_moments_μB": ["Se 0.42", "Se 0.41"], "Bader_charges_e": ["Sn +0.97"], "one_electron_levels_in_the_gap_eV": {"HSE06": ["1.62: up, empty, 39% on Se, 31% on Pd, 30% on Sn", "1.82: up, empty, 59% on Se, 39% on Pd", "1.99: up, empty, 57% on Se, 42% on Pd", "2.02: up, empty, 54% on Se, 41% on Pd, 5% on Sn", "1.23: down, empty, 78% on Se, 19% on Pd", "1.64: down, empty, 39% on Se, 31% on Pd, 30% on Sn", "1.91: down, empty, 62% on Se, 36% on Pd", "2.02: down, empty, 57% on Se, 42% on Pd", "2.06: down, empty, 55% on Se, 41% on Pd"], "r²SCAN+rVV10 with spin–orbit coupling": ["0.63: empty", "1.12 (×2): empty", "1.24: empty", "1.30: empty", "1.41 (×2): empty", "1.45: empty", "1.48: empty"]}, "charge_correction_eV": 0.71, "nearest_atoms": ["Sn 0.00 0.00 1.94", "Se 1.82 -1.92 1.36", "Se 0.34 -0.34 -0.75", "Pd 0.96 1.90 0.08", "Pd -1.89 -1.01 0.11", "Se -2.60 1.27 0.67", "Se 3.20 1.22 0.91"], "next_states_found": [{"higher_by_eV": {"HSE06": 0.21}, "net_spin_μB": 1, "structure": "One Sn lies 1.32 Å beyond the sheet's outer plane of atoms, in a hollow, with 2 Se at 2.81 and 2.98 Å and 2 Pd at 2.87 and 2.92 Å."}]}, {"charge": 0, "method": "HSE06", "net_spin_μB": 0, "structure": "One Se lies 0.88 Å outwards and 0.62 Å sideways from a site of Se, with 2 Pd at 2.47 and 2.49 Å and 1 Sn at 2.63 Å. From it, that site's other neighbours are 1 Se at 3.68 Å. One Sn lies 1.00 Å beyond the sheet's outer plane of atoms, in line with a site of Se on the sheet's far side along the normal, with 2 Se at 2.63 and 2.66 Å and 2 Pd at 2.83 and 2.93 Å. The sheet bends by 0.5 Å across the cell.", "Bader_charges_e": ["Se -0.49", "Sn +0.89"], "one_electron_levels_in_the_gap_eV": {"HSE06": ["0.13: filled, 71% on Se, 23% on Pd, 5% on Sn", "2.00: empty, 47% on Se, 33% on Pd, 19% on Sn", "2.15: empty, 59% on Se, 39% on Pd"], "r²SCAN+rVV10 with spin–orbit coupling": ["0.16 (×2): filled", "1.42 (×2): empty", "1.51 (×2): empty"]}, "nearest_atoms": ["Se 0.96 -0.90 1.92", "Sn -0.96 0.90 1.88", "Pd -0.04 -2.84 0.71", "Pd 2.69 0.08 0.45", "Se -0.83 0.83 -0.78", "Pd -3.05 0.17 0.11", "Pd -0.21 3.07 0.05", "Se 2.20 -3.63 1.19", "Se -2.21 -2.08 -0.22", "Se 2.01 2.38 0.99", "Se 3.22 -2.15 -0.36", "Se -3.71 2.45 0.62"]}, {"charge": -1, "method": "HSE06", "net_spin_μB": 1, "structure": "One Se lies 0.96 Å outwards and 0.69 Å sideways from a site of Se, with 2 Pd at 2.46 Å and 1 Sn at 2.64 Å. From it, that site's other neighbours are 1 Se at 3.68 Å. One Sn lies 1.14 Å beyond the sheet's outer plane of atoms, in line with a site of Se on the sheet's far side along the normal, with 3 Se at 2.64, 2.70 and 2.85 Å and 2 Pd at 2.93 and 3.16 Å. The sheet bends by 0.5 Å across the cell.", "largest_moments_μB": ["Se 0.44", "Se 0.18", "Sn 0.15"], "Bader_charges_e": ["Se -0.47", "Sn +0.82"], "one_electron_levels_in_the_gap_eV": {"HSE06": ["0.10: up, filled, 69% on Se, 22% on Pd, 9% on Sn", "0.29: up, filled, 68% on Se, 23% on Pd, 8% on Sn", "0.90: up, filled, 66% on Se, 18% on Pd, 15% on Sn", "0.04: down, filled, 69% on Se, 29% on Pd", "0.19: down, filled, 67% on Se, 21% on Pd, 12% on Sn", "0.33: down, filled, 65% on Se, 23% on Pd, 12% on Sn", "1.95: down, empty, 63% on Se, 22% on Pd, 15% on Sn"], "r²SCAN+rVV10 with spin–orbit coupling": ["0.02: filled", "0.09: filled", "0.13: filled", "0.32 (×2): filled", "0.84: filled", "1.39: empty"]}, "charge_correction_eV": 0.69, "nearest_atoms": ["Se -0.69 -0.87 2.14", "Sn 0.89 1.24 2.13", "Se 1.05 0.95 -0.54", "Pd -2.38 0.22 0.73", "Pd 0.29 -2.70 0.81", "Se -1.55 2.48 1.34", "Pd 0.45 3.25 0.05", "Se -1.95 -3.51 1.27", "Se 2.45 -1.89 -0.10", "Pd 3.28 0.35 0.26", "Se -2.96 -1.95 -0.20", "Se 3.91 2.66 0.67"]}], "lowest_neutral_shapes_of_the_search": [{"method": "r²SCAN+rVV10, roughly, in the small cell", "above_the_lowest_eV": 0.0, "net_spin_μB": 0, "structure": "One Se lies 0.87 Å outwards and 0.60 Å sideways from a site of Se, with 2 Pd at 2.49 Å and 1 Sn at 2.65 Å. From it, that site's other neighbours are 1 Se at 3.68 Å. One Sn lies 0.96 Å beyond the sheet's outer plane of atoms, in line with a site of Se on the sheet's far side along the normal, with 2 Se at 2.65 and 2.69 Å and 2 Pd at 2.78 and 2.87 Å. The sheet bends by 0.3 Å across the cell."}, {"method": "r²SCAN+rVV10, roughly, in the small cell", "above_the_lowest_eV": 0.29, "net_spin_μB": 0, "structure": "One Se lies 1.75 Å inwards and 0.32 Å sideways from a site of Se, with 2 Pd at 2.40 and 2.44 Å and 1 Se at 2.42 Å. One Sn lies 0.65 Å beyond the sheet's outer plane of atoms, in a hollow, with 2 Se at 2.61 and 2.76 Å and 2 Pd at 2.74 and 2.80 Å. Of the host's atoms, these have drawn apart: Se–Se from 2.39 to 3.79 Å. The sheet bends by 0.4 Å across the cell."}, {"method": "r²SCAN+rVV10, roughly, in the small cell", "above_the_lowest_eV": 0.71, "net_spin_μB": 0, "structure": "One Se lies 0.97 Å outwards and 1.04 Å sideways from a site of Se, with 2 Pd at 2.49 and 2.53 Å and 1 Sn at 2.84 Å. One Se lies 1.81 Å inwards and 0.28 Å sideways from a site of Se, with 2 Pd at 2.39 and 2.41 Å and 1 Sn at 2.63 Å. One Sn lies 0.13 Å beyond the sheet's outer plane of atoms, in a hollow, with 2 Se at 2.63 and 2.84 Å and 2 Pd at 2.70 and 2.86 Å. Those two sites are 2.39 Å apart. The sheet bends by 0.8 Å across the cell."}, {"method": "r²SCAN+rVV10, roughly, in the small cell", "above_the_lowest_eV": 0.83, "net_spin_μB": 0, "structure": "One Sn lies 1.54 Å beyond the sheet's outer plane of atoms, in a hollow, with 2 Se at 2.65 and 2.82 Å and 1 Pd at 2.71 Å. Of the host's atoms, these have drawn apart: Se–Se from 2.39 to 3.15 Å. The sheet bends by 0.2 Å across the cell."}], "run_times": ["r²SCAN+rVV10 single point in our DFT code (48 atoms): 26 s on 4 vCPUs (AMD EPYC).", "r²SCAN+rVV10 rough relaxations of the search, up to eight in turn, in our DFT code, 23 runs (49 atoms): 142 to 2,850 s each on 4 vCPUs (AMD EPYC 9755).", "relaxations with a learned potential, and not DFT (49 atoms): 7 s on one shared H100.", "r²SCAN+rVV10 single point in our DFT code, 7 runs (72 to 73 atoms): 30 to 171 s each on 16 vCPUs (AMD EPYC, AMD EPYC 9755).", "r²SCAN+rVV10 relaxation in our DFT code, 10 runs (73 atoms): 116 to 390 s each on 16 vCPUs (AMD EPYC 9755).", "HSE06 single point in our DFT code (72 atoms): 16 s on one H200.", "HSE06 relaxation in our DFT code, 15 runs (73 atoms): 13 to 27 s each on one H100.", "HSE06 search for a lower electronic state in our DFT code, 5 runs (73 atoms): 26 to 41 s each on one H100.", "r²SCAN+rVV10 search for a lower electronic state in our DFT code, 5 runs (73 atoms): 297 to 348 s each on 16 vCPUs (AMD EPYC 9755).", "screened hybrid single point in our DFT code (72 atoms): 26 s on one H200.", "screened hybrid single point with a search for a lower electronic state in our DFT code, 5 runs (73 atoms): 36 to 82 s each on one H100.", "rev-vdW-DF2 single point in our DFT code (72 atoms): 23 s on 16 vCPUs (AMD EPYC).", "rev-vdW-DF2 relaxation with a search for a lower electronic state in our DFT code, 5 runs (73 atoms): 95 to 329 s each on 16 vCPUs (AMD EPYC 9755).", "r²SCAN+rVV10 spin–orbit single point in our DFT code (72 atoms): 11 s on one H200.", "r²SCAN+rVV10 spin–orbit single point with a search for a lower electronic state in our DFT code, 5 runs (73 atoms): 17 to 27 s each on one H100."]}